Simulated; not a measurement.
{"formula": "La6Co2Cu", "space_group": "Immm", "property": "electric field gradients and quadrupole couplings", "method": {"name": "r²SCAN", "program": "dft", "known_error": "In our tests on 74 crystals, 83 quadrupole couplings of various elements lay typically 10% from the measured ones, and within 25% four times in five, though small ones can be far off."}, "notes": ["The gradients are for atoms at rest. Vzz is the tensor's principal value of largest size. A coupling is the size of eQVzz/h, for the isotope's tabulated quadrupole moment Q (Stone, IAEA, INDC(NDS)-0833, 2021). A site's number counts its element's sites in the structure's order.", "The remaining notes are on the crystal's structure and ground state.", "r²SCAN puts the magnetic metals Cr, Fe and Co too low in energy beside many of their compounds, so one that has been made can seem unstable, most of all where that element is among its competing phases."], "values": {"sites": {"La1": {"Vzz_1e21_V_per_m2": -11.2, "asymmetry": 0.2, "isotope": "139La", "quadrupole_coupling_size_MHz": 55.9, "highest_NQR_line_MHz": 11.9}, "La2": {"Vzz_1e21_V_per_m2": 2.59, "asymmetry": 0.16, "isotope": "139La", "quadrupole_coupling_size_MHz": 12.9, "highest_NQR_line_MHz": 2.76}, "La3": {"Vzz_1e21_V_per_m2": -5.91, "asymmetry": 0.32, "isotope": "139La", "quadrupole_coupling_size_MHz": 29.5, "highest_NQR_line_MHz": 6.25}, "Co1": {"Vzz_1e21_V_per_m2": -9.68, "asymmetry": 0.75, "isotope": "59Co", "quadrupole_coupling_size_MHz": 98.3, "highest_NQR_line_MHz": 19.8}, "Co2": {"Vzz_1e21_V_per_m2": -5.0, "asymmetry": 0.79, "isotope": "59Co", "quadrupole_coupling_size_MHz": 50.8, "highest_NQR_line_MHz": 10.2}, "Cu1": {"Vzz_1e21_V_per_m2": 3.72, "asymmetry": 0.43, "Vzz_axis": "along a", "isotope": "63Cu", "quadrupole_coupling_size_MHz": 19.8, "highest_NQR_line_MHz": 10.2}, "Cu2": {"Vzz_1e21_V_per_m2": -5.44, "asymmetry": 0.22, "Vzz_axis": "along a", "isotope": "63Cu", "quadrupole_coupling_size_MHz": 28.9, "highest_NQR_line_MHz": 14.6}}}, "structure": {"cell": {"a": 9.307, "b": 10.183, "c": 10.425}, "sites": [["La", "8l", 0, 0.3006, 0.2067], ["La", "8m", 0.1945, 0, 0.1649], ["La", "8n", 0.3078, 0.3288, 0], ["Co", "4g", 0, 0.1735, 0], ["Co", "4i", 0, 0, 0.3572], ["Cu", "2b", 0, 0.5, 0.5], ["Cu", "2d", 0.5, 0, 0.5]], "relaxed_in": "r²SCAN", "starting_structure": "a calculated one from the Alexandria database"}, "ground_state": {"method": "r²SCAN", "program": "dft", "energy_above_hull_meV_per_atom": 52, "magnetic_order": "none"}, "notes_on_the_results": {"notes": ["By Löwdin's projections, Cu1's d orbitals hold 9.74 electrons, and dxy + dx²−y² − (dxz + dyz)/2 − dz² is 0.00, with z along the axis of Vzz; Cu2's d orbitals hold 9.69 electrons, and dxy + dx²−y² − (dxz + dyz)/2 − dz² is −0.01, with z along the axis of Vzz. These counts move charge from anions to cations, so they compare only between sites with like neighbours, and to about 0.03 electron. A positive imbalance makes Vzz more positive, but uneven p orbitals, which aren't counted, often outweigh it.", "At La1, La2, La3, Co1 and Co2, a coarser mesh of k-points may change the gradient by up to a quarter, or by 0.04 × 10²¹ V/m² where it is small."]}, "run_times": {"this_property": ["r²SCAN single point with electric field gradients, 2 runs (18 atoms): 44 s (192 k-points) and 50 s (384 k-points) on 16 vCPUs.", "r²SCAN single point (18 atoms, 192 k-points): 54 s on 16 vCPUs (Intel Xeon).", "Together these used 39 vCPU-minutes."]}}